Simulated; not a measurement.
{"formula": "PbTiO3", "space_group": "P4mm", "property": "cell", "units": {"volume": "Å³ per atom", "a": "Å", "c": "Å"}, "notes": ["The measured volume is a single paper's, mostly at room temperature, and other papers' can differ from it by 1 or 2%.", "A calculated cell leaves out zero-point and thermal expansion, unless its method names them.", "The starting structure is a measured one from the Crystallography Open Database, with 5 atoms in the primitive cell.", "A method without structure_from relaxed the crystal itself. Its time sums all of its runs on this crystal, with any search of magnetic orders. A method with structure_from starts from that ground state, whose runs its time leaves out, and so does one with relaxed_again_from, which then relaxes the crystal by its own method. Runs on elements and free atoms, which many crystals share, are mostly left out too. Machines differ, so like runs' times can differ severalfold. K-points are counted before symmetry."], "caution": "Some of these results are doubtful; see the notes after them.", "calculated": {"the local density approximation": [{"method": "LDA", "program": "our DFT code", "values": {"volume": 12.05, "a": 3.855, "c": 4.054}, "vCPU_hours": 0.042, "longest_run": "Our DFT code, LDA relaxation (5 atoms, 150 k-points, 8 steps): 10 s on 4 vCPUs (AMD EPYC)"}], "GGAs": [{"method": "AM05", "program": "VASP 6.6.1", "values": {"volume": 13.31, "a": 3.82, "c": 4.561}}, {"method": "BLYP", "program": "our DFT code", "caution": "Some of these results are doubtful; see the notes after them.", "values": {"volume": 15.03, "a": 3.862, "c": 5.04}, "vCPU_hours": 0.034, "longest_run": "Our DFT code, BLYP relaxation (5 atoms, 150 k-points, 10 steps): 9 s on 4 vCPUs (AMD EPYC)"}, {"method": "PBE", "program": "VASP 6.6.1", "values": {"volume": 14.09, "a": 3.84, "c": 4.778}}, {"method": "PBE", "program": "our DFT code", "values": {"volume": 14.1, "a": 3.839, "c": 4.783}, "vCPU_hours": 0.039, "longest_run": "Our DFT code, PBE relaxation (5 atoms, 150 k-points, 9 steps): 8 s on 4 vCPUs (Intel Xeon)"}, {"method": "PBEsol", "program": "our DFT code", "values": {"volume": 12.71, "a": 3.859, "c": 4.269}, "vCPU_hours": 0.032, "longest_run": "Our DFT code, PBEsol relaxation (5 atoms, 150 k-points, 8 steps): 9 s on 4 vCPUs (Intel Xeon)"}, {"method": "PBEsol", "program": "VASP 6.6.1", "values": {"volume": 12.72, "a": 3.858, "c": 4.273}}, {"method": "revPBE", "program": "our DFT code", "caution": "Some of these results are doubtful; see the notes after them.", "values": {"volume": 14.75, "a": 3.858, "c": 4.955}, "vCPU_hours": 0.042, "longest_run": "Our DFT code, revPBE relaxation (5 atoms, 150 k-points, 9 steps): 12 s on 4 vCPUs (AMD EPYC)"}, {"method": "RPBE", "program": "our DFT code", "caution": "Some of these results are doubtful; see the notes after them.", "values": {"volume": 15.0, "a": 3.867, "c": 5.016}, "vCPU_hours": 0.043, "longest_run": "Our DFT code, RPBE relaxation (5 atoms, 150 k-points, 10 steps): 9 s on 4 vCPUs (Intel Xeon)"}], "GGAs with dispersion forces": [{"method": "BEEF-vdW", "program": "VASP 6.6.1", "values": {"volume": 14.28, "a": 3.856, "c": 4.801}}, {"method": "optB86b-vdW", "program": "VASP 6.6.1", "values": {"volume": 12.77, "a": 3.896, "c": 4.208}}, {"method": "optB88-vdW", "program": "VASP 6.6.1", "values": {"volume": 13.25, "a": 3.877, "c": 4.408}}, {"method": "PBE+D3", "program": "our DFT code", "values": {"volume": 13.07, "a": 3.866, "c": 4.372}, "vCPU_hours": 0.039, "longest_run": "Our DFT code, PBE+D3 relaxation (5 atoms, 150 k-points, 9 steps): 10 s on 4 vCPUs (Intel Xeon)"}, {"method": "rev-vdW-DF2", "program": "VASP 6.6.1", "values": {"volume": 13.02, "a": 3.877, "c": 4.332}}, {"method": "revPBE+D3", "program": "our DFT code", "values": {"volume": 12.85, "a": 3.888, "c": 4.251}, "vCPU_hours": 0.034, "longest_run": "Our DFT code, revPBE+D3 relaxation (5 atoms, 150 k-points, 8 steps): 8 s on 4 vCPUs (Intel Xeon)"}, {"method": "rVV10", "program": "VASP 6.6.1", "values": {"volume": 13.61, "a": 3.885, "c": 4.51}}, {"method": "vdW-DF-cx", "program": "VASP 6.6.1", "values": {"volume": 12.5, "a": 3.895, "c": 4.119}}, {"method": "vdW-DF2", "program": "VASP 6.6.1", "caution": "Some of these results are doubtful; see the notes after them.", "values": {"volume": 14.88, "a": 3.888, "c": 4.919}}, {"method": "vdW-DF3-opt2", "program": "VASP 6.6.1", "values": {"volume": 12.77, "a": 3.892, "c": 4.216}}], "meta-GGAs": [{"method": "LAK", "program": "VASP 6.6.1", "values": {"volume": 14.07, "a": 3.85, "c": 4.748}}, {"method": "MS2", "program": "VASP 6.6.1", "values": {"volume": 12.76, "a": 3.867, "c": 4.264}}, {"method": "revTPSS", "program": "VASP 6.6.1", "values": {"volume": 12.52, "a": 3.916, "c": 4.08}}, {"method": "r²SCAN", "program": "our DFT code", "values": {"volume": 13.24, "a": 3.842, "c": 4.486}, "vCPU_hours": 0.061, "longest_run": "Our DFT code, r²SCAN relaxation (5 atoms, 150 k-points, 8 steps): 8 s on 4 vCPUs (Intel Xeon)"}, {"method": "r²SCAN", "program": "VASP 6.6.1", "values": {"volume": 13.24, "a": 3.843, "c": 4.482}}, {"method": "r²SCAN", "program": "ABINIT 10.8.3", "values": {"volume": 13.4, "a": 3.845, "c": 4.534}}, {"method": "r²SCAN+D3", "program": "our DFT code", "values": {"volume": 12.73, "a": 3.867, "c": 4.256}, "vCPU_hours": 0.036, "longest_run": "Our DFT code, r²SCAN+D3 relaxation (5 atoms, 150 k-points, 8 steps): 10 s on 4 vCPUs (AMD EPYC)"}, {"method": "r²SCAN+D4", "program": "our DFT code", "values": {"volume": 12.94, "a": 3.854, "c": 4.357}, "vCPU_hours": 0.031, "longest_run": "Our DFT code, r²SCAN+D4 single point (5 atoms, 150 k-points, spin-polarised): 7 s on 4 vCPUs (Intel Xeon)"}, {"method": "r²SCAN+rVV10", "program": "our DFT code", "values": {"volume": 12.64, "a": 3.876, "c": 4.209}, "vCPU_hours": 0.048, "longest_run": "Our DFT code, r²SCAN+rVV10 relaxation (5 atoms, 150 k-points, 7 steps): 9 s on 4 vCPUs (AMD EPYC)"}, {"method": "SCAN", "program": "VASP 6.6.1", "values": {"volume": 13.06, "a": 3.846, "c": 4.415}}], "hybrid functionals": [{"method": "B3LYP", "program": "our DFT code", "caution": "Some of these results are doubtful; see the notes after them.", "values": {"volume": 14.44, "a": 3.825, "c": 4.935}, "vCPU_hours": 0.29, "longest_run": "Our DFT code, B3LYP single point with band energies (5 atoms, 180 k-points, bands at 2 k-points): 26 s on 16 vCPUs (Intel Xeon)"}, {"method": "HSE06", "program": "our DFT code", "values": {"volume": 13.59, "a": 3.808, "c": 4.687}, "vCPU_hours": 0.21, "longest_run": "Our DFT code, HSE06 relaxation (5 atoms, 5×5×5 k-mesh, 8 steps): 19 s on 16 vCPUs (AMD EPYC)"}, {"method": "HSE06", "program": "VASP 6.6.1", "values": {"volume": 13.53, "a": 3.809, "c": 4.663}}, {"method": "HSE06+D3", "program": "our DFT code", "values": {"volume": 12.28, "a": 3.853, "c": 4.137}, "vCPU_hours": 0.2, "longest_run": "Our DFT code, HSE06+D3 relaxation (5 atoms, 5×5×5 k-mesh, 8 steps): 22 s on 16 vCPUs (AMD EPYC)"}, {"method": "HSEsol", "program": "our DFT code", "values": {"volume": 12.66, "a": 3.818, "c": 4.343}, "vCPU_hours": 0.64, "longest_run": "Our DFT code, HSEsol relaxation (5 atoms, 5×5×5 k-mesh, 11 steps): 92 s on 16 vCPUs (AMD EPYC)"}, {"method": "PBE0", "program": "our DFT code", "values": {"volume": 13.54, "a": 3.809, "c": 4.667}, "vCPU_hours": 0.16, "longest_run": "Our DFT code, PBE0 relaxation (5 atoms, 5×5×5 k-mesh, 8 steps): 14 s on 16 vCPUs (AMD EPYC)"}, {"method": "r²SCAN0", "program": "our DFT code", "values": {"volume": 13.04, "a": 3.818, "c": 4.475}, "vCPU_hours": 0.22, "longest_run": "Our DFT code, r²SCAN0 single point with band energies (5 atoms, 180 k-points, bands at 3 k-points): 24 s on 16 vCPUs (Intel Xeon)"}, {"method": "r²SCANh", "program": "our DFT code", "values": {"volume": 13.18, "a": 3.831, "c": 4.491}, "vCPU_hours": 0.14, "longest_run": "Our DFT code, r²SCANh relaxation (5 atoms, 5×5×5 k-mesh, 6 steps): 11 s on 16 vCPUs (AMD EPYC)"}]}, "without_a_value": [{"methods": ["r²SCAN-L in VASP"], "why": "Our set-up doesn't run it."}, {"methods": ["OFR2 in VASP"], "why": "Our set-up doesn't run it."}], "notes_on_the_results": {"notes_on_several_methods": [{"methods": ["BLYP", "revPBE", "RPBE", "vdW-DF2", "B3LYP"], "note": "Its relaxation moved far from the starting structure, so its bonding may differ from the real crystal's."}]}}